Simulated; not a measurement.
{"formula": "GeS2", "space_group": "P2_1/c", "property": "surface energy and band edges", "of": {"face": "(0 1 2)", "termination": "S (out of Ge2S), with half a plane of S at 1.38 Å, Ge2S (out of Ge2S2) at 1.71 Å, 2 S at 2.30 Å, S (out of Ge2S2) at 2.73 Å, half a plane of S at 2.90 Å, GeS2 at 3.32 Å, GeS at 3.50 Å, Ge at 3.73 Å, S at 3.91 Å, GeS3 at 4.15 Å, 2 Ge (out of Ge2S) at 4.36 Å and 2 S at 4.71 Å beneath it as cut"}, "method": {"name": "r²SCAN+rVV10 on a slab", "program": "dft"}, "notes": ["The cut isn't flat, but goes round some atoms.", "The cut breaks 1.7 Ge–S (2.23 Å) bonds per nm², for the two new faces together.", "The slab is bare and stoichiometric. A learned potential (PET-OMat) chose its cut and starting positions, from which r²SCAN+rVV10 relaxed it, with its middle held.", "The remaining notes are on the crystal's structure and ground state.", "A real form can lie above another if it is made at high pressure or temperature. DFT can also misrank two forms, as r²SCAN puts rutile above anatase, and hcp Co above bcc.", "The gap in r²SCAN+rVV10 is typically 20 to 30% too narrow, by our tests."], "caution": "Some of these results are doubtful; see the notes after them.", "structure": {"cell": {"a": 6.719, "b": 16.122, "c": 11.445, "beta": 90.79}, "sites": [["Ge", "4e", 0.1576, 0.1527, 0.279], ["Ge", "4e", 0.1734, 0.6925, 0.7761], ["Ge", "4e", 0.329, 0.1516, 0.7208], ["Ge", "4e", 0.3399, 0.5026, 0.7045], ["S", "4e", 0.0731, 0.1691, 0.5998], ["S", "4e", 0.1686, 0.6772, 0.2133], ["S", "4e", 0.1763, 0.6091, 0.622], ["S", "4e", 0.2213, 0.0364, 0.3779], ["S", "4e", 0.2727, 0.1129, 0.1053], ["S", "4e", 0.3293, 0.2442, 0.8633], ["S", "4e", 0.3332, 0.0257, 0.8006], ["S", "4e", 0.4202, 0.6677, 0.9019]], "relaxed_in": "r²SCAN+rVV10", "starting_structure": "a measured one from the Crystallography Open Database", "slab": {"atoms": 144, "thickness_A": 16.2, "surface_cell": {"a": 6.72, "b": 34.22, "gamma": 90.3}}}, "values": {"surface_energy_J_per_m2": null, "ionisation_energy_eV": null, "electron_affinity_eV": null}, "ground_state": {"method": "r²SCAN+rVV10", "program": "dft", "energy_above_hull_meV_per_atom": 8, "magnetic_order": "none"}, "notes_on_the_results": {"notes": ["More than 3.5 Å below the face, neighbouring atoms move 0.7 Å against each other as the slab relaxes, so it may no longer be a piece of this crystal. So its figures are unreliable, and none is given as a value.", "The remaining notes are on the crystal's structure and ground state.", "The crystal lies 8 meV per atom above another structure of this formula, a measured one (COD 1528803) in space group I-42d, whose strongest bonds, judged by their lengths, form a three-dimensional network."], "on_the_method": {"known_error": "None applies, since it gives no value."}}, "run_times": {"this_property": ["The learned potential PET-OMat, first guess at the structure, which DFT may not use (48 atoms): 14 s on 4 vCPUs (AMD EPYC).", "The learned potential PET-OMat, screening and relaxations of candidate slabs, 3 runs: from 4.6 min (at most 128 atoms, 1 face) to 11 min (at most 128 atoms, 10 faces) on 16 vCPUs (AMD EPYC), summing to 22 min.", "r²SCAN+rVV10 relaxation in a fixed cell, 5 runs (3 k-points, cell with vacuum): from 20 s (48 atoms, 5 steps) to 3.9 min (96 atoms, 18 steps) on 16 vCPUs, summing to 9.1 min.", "r²SCAN+rVV10 single point, 8 runs: from 11 s (48 atoms, 2 k-points, cell with vacuum) to 75 s (144 atoms, 3 k-points, cell with vacuum) on 16 vCPUs, summing to 4.0 min.", "r²SCAN+rVV10 single point with band energies, 4 runs: from 9 s (48 atoms, 6 k-points, bands at 1 k-point) to 3.1 min (144 atoms, 3 k-points, bands at 11 k-points, cell with vacuum) on 16 vCPUs, summing to 5.4 min.", "HSE06 single point with band energies (48 atoms, 4 k-points, bands at 2 k-points): 46 s on 32 vCPUs (AMD EPYC).", "HSE06 single point (48 atoms, 2 k-points, cell with vacuum): 4.3 min on 16 vCPUs (AMD EPYC).", "Together these used 12 vCPU-hours.", "These runs were for 3 cuts of its faces together."]}}